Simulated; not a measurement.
{"formula": "HfPdAg", "space_group": "P4/nmm", "property": "optical response and colour of a metal", "method": {"name": "r²SCAN", "program": "dft", "known_error": "In our tests on 21 metals, its reflectance near 633 nm missed the measured one by 4 percentage points in the median, but by 19 to 28 in copper, TiN and AuAl₂, and in an earlier test by 38 in VN."}, "notes": ["The spectrum is that of independent particles, without local fields or spin–orbit coupling. The free electrons' damping isn't calculated, but taken as 0.1 eV. The transitions between bands are smeared by 0.1 eV, and their lifetimes, which would smooth peaks and dips, are left out.", "A reflectance is a flat surface's at normal incidence, and the colour is that of its mirror reflection in daylight. They and ε are means over polarisations. The film is free-standing and has that mean ε, and the sunlight is AM1.5G. The sphere is far smaller than the wavelength, and a value for a range is a mean over photon energy.", "r²SCAN puts the filled d bands of Ag too high, so any transitions from them begin too low, in a true metal by some tenths of an eV.", "The lowest plasmon is taken as the first energy at which ε₁ rises through zero with an ε₂ under 2, or under 5 if that zero is sharp. The strongest peak of energy loss can lie far higher. Over 8 eV ε₁ often grazes zero, so the plasmon can be many eV wide, and another zero could have counted. Its energy hasn't been tested against measurement."], "structure": {"origin_choice": 2, "cell": {"a": 3.486, "c": 8.716}, "sites": [["Hf", "2c", 0.25, 0.25, 0.2324], ["Pd", "2c", 0.25, 0.25, 0.9092], ["Ag", "2c", 0.25, 0.25, 0.5806]], "relaxed_in": "r²SCAN", "starting_structure": "a calculated one from the Open Quantum Materials Database"}, "values": {"unscreened_plasma_energy_of_free_electrons_eV": 4.11, "least_unscreened_plasma_energy_over_polarisations_eV": 3.36, "polarisation_of_plasmon_and_onset": "across c", "lowest_plasmon_eV": 11.4, "interband_onset_eV": null, "reflectance_percent": {"450 nm": 45, "550 nm": 44, "633 nm": 43, "650 nm": 43}, "permittivity_at_633_nm": {"ε1": 8.3, "ε2": 14}, "interband_ε2": {"0.5 eV": 29, "0.75 eV": 9.1, "1 eV": 9.9, "1.25 eV": 14, "1.5 eV": 15, "2 eV": 14, "3 eV": 14, "5 eV": 13}, "colour_CIELAB": {"L*": 72, "a*": -2, "b*": -1, "C*": 2}, "sunlight_absorbed_by_an_opaque_piece_percent": 53, "daylight_through_a_10_nm_film_percent": 28, "width_of_hyperbolic_range_eV": 0.0, "absorption_of_a_small_sphere_in_water_um2_per_um3": {"400 to 700 nm": 12, "700 to 1350 nm": 6.8}, "mean_interband_ε2_from_800_to_2500_nm": 13}, "ground_state": {"method": "r²SCAN", "program": "dft", "energy_above_hull_meV_per_atom": 0, "magnetic_order": "none"}, "notes_on_the_results": {"notes": ["The free electrons' plasma energy is 4.11 eV (4.4 across c and 3.4 along c). The plasmon is given for light polarised across c, where the crystal conducts best. That polarisation's ε₁ first rises through zero at 0.99 eV, but with an ε₂ of 10 that is too damped to count as a plasmon. The lowest zero that is sharp, or has little loss, is the plasmon at 11.40 eV.", "Up to 8 eV, the mean ε₂ of the transitions between bands has local peaks of 17 at 2.5 eV and 15 at 4.7 eV. For light polarised across c, the ε₂ of the transitions between bands is already over 1 at 0.3 eV, the lowest energy that is looked at, so no onset is given. A clear window, in which it stays under 1 just above the plasmon, is looked for only where the plasmon lies under 5 eV.", "At 633 nm, depending on the polarisation, it reflects 40% across c and 47% along c, a contrast of 7 points.", "Between 0.5 and 5 eV, a small sphere of it in water absorbs with its most prominent peak at 0.92 eV, where its cross-section for each volume is 8.7 μm² per μm³ and ε is −4.2 + 9.6i for the polarisation that absorbs most. By 5 eV that cross-section has risen further, to 41. The sphere's plasmon needs ε₁ near −3.5 and a small ε₂.", "From 3.24 eV to 3.44 eV, ε₁ is negative for one polarisation and positive for another, and that is the widest of several such stretches. But to count as hyperbolic it has to be larger in size than ε₂ in both, and no such range is 0.05 eV wide. Within that stretch it comes nearest at 3.32 eV, where ε is 4.1 + 13i across c and −0.98 + 14i along c."]}, "run_times": {"this_property": ["r²SCAN single point with independent-particle optics (6 atoms, 588 k-points, 147-point k-mesh for the optics, 116 bands, k·p interpolation between the k-points): 65 s on 4 vCPUs (AMD EPYC)."]}}